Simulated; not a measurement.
{"what": "Modifying a surface, as before an etch: added Cl, on bare Cu(110)", "coverage": "12 Cl atoms in the cell, which is 16.7 per nm², or 3/2 for each (1×1) cell of the unreconstructed face", "series": "The coverage changes, through 1, 2, 4, 6, 8 and 12 in the cell.", "method": "Plane-wave PAW DFT in our DFT code, with a smooth cutoff centred on 570 eV, a Γ-centred 3×5 mesh, a dipole correction, and Gaussian smearing of 0.2 eV, extrapolated to zero. Slabs and gases were relaxed in r²SCAN+rVV10. RPBE and rev-vdW-DF2 are single points on the r²SCAN+rVV10 structures and lattice, and of those only rev-vdW-DF2 has dispersion. The cell keeps the untreated lattice, so a modified layer can be strained. Energies have no zero-point, thermal or spin–orbit terms, and none is a barrier. Each slab's energy had a search for lower electronic states, spin-polarised ones included. Each gas is the lowest of a few shapes, in each functional's own lowest spin, which needn't be the measured ground state.", "starting_surface": "Cu₆₄, over 71.7 Å². The slab was cut from the bulk crystal, with 8 atomic layers. The lowest 3 are held at the bulk's places.", "search": "Basin hopping with short anneals, on the learned potentials PET-MAD-XS and PET-MAD-S (1.6), which have no spin, tried 12,608 structures, with the added atoms on the surface, in its bonds and beneath it. From the lowest, 400 more were tried on another learned potential. The lowest structures with other added elements were also tried here, first on a learned potential. The surface's own atoms could move, but none was added or lost. A structure didn't count if a molecule had come off, if two like added atoms had bonded, if one lay among the held atoms, or if it stood over 6 Å above the starting top. As that limit had refused lower structures here, a last search of 3,427 more, and then on the other potential, allowed 9 Å. DFT calculated 24 of them and relaxed 14, with PET-MAD-S choosing the optimiser's steps. DFT ranked them without spin, apart from the few that had a search for lower states, and then tried 20 of the others again with spin. The lowest in this cell needn't be the real surface's form, nor one that it can reach.", "known_errors": "This kind's check against measurements passed for structures, and missed for energies and levels. In r²SCAN+rVV10, 25 bond lengths of adatoms on metals, Si and Ge were off by a mean 1.3% (0.03 Å), and the commonest site was right in all 30 layers, though for I on Ni(100) the lowest structure was a rebuilt one, and not the measured overlayer. It overbound H, O, Cl and I on metals by a mean 12% of the bond to the free atom (0.41 eV in 14 cases, against a mark of 8%), and by 28% in the four with a halogen. On those 14, rev-vdW-DF2 erred by 12% and RPBE by 5%. They take the lowest calculated coverage, which can be below the measured one. In r²SCAN+rVV10, eight changes of a work function, ionisation energy or electron affinity were off by a mean 38% (0.51 eV, against a mark of 25%), and 11 of 12 measured signs were right. The largest error was 87% (2.6 eV), for O on diamond, where the search found a rebuilt layer that the real surface needn't have. Against nine measured enthalpies of reactions among main-group gases, the bare electronic energies were off by a mean 2% (0.16 eV) in r²SCAN+rVV10, 8% in RPBE, 5% in rev-vdW-DF2 and 2% in HSE06. Against four of tungsten's fluorides, which also lack spin–orbit coupling, r²SCAN+rVV10 overbound by a mean 7% (0.9 eV). Removal energies haven't been checked against measurements, and aren't etch rates. They can jump by several eV between coverages, with how well the hole heals. Of about 1,600 whose remaining atoms another calculation also reached, a fifth were over 10% lower with the rest in its lowest known form. RPBE's removal energies can be far below the others'. In one test each on Si, TiN and HfO₂, relaxing the slabs in RPBE at its own volume raised them by 1, 5 and 19% (up to 0.65 eV), which closed under a fifth of that difference. A second search, twice as hard and from another seed, ended over 0.05 eV a cell above or below the first in 3 of 78 plain overlayers, and in 33 of 76 rebuilt layers. Those 33 differed by a median 3% of the mean reaction energy (0.04 eV), and four by over 10%. On the same structures and one k-point, VASP differed from our DFT code by a mean 0.7% in both 173 reaction energies (0.01 eV) and 100 removal energies (0.03 eV). Lower structures can still have been missed. A rebuilt layer's shift of levels depends on the structure that its search ended in, which all the methods share. In 76 such layers a second search moved it by a mean 22% (0.24 eV) in r²SCAN+rVV10, and by up to 2 eV, with a change of sign. It moved 78 plain overlayers' shifts by a mean 4%, and seven of those by 0.05 to 0.5 eV.", "lowest_structure_in_r²SCAN+rVV10": "Back bonds broken in the cell: 34. Added atoms that lie beneath a neighbour: 4. Atoms other than H, N, O, S and halogens that lie over 1.2 Å from the starting places that they best match: 6 Cu (up to 5.4 Å; 6 lifted by over 1.5 Å, and at most 5.2). New bonds among the surface's own atoms: 9 Cu–Cu.", "reaction_energies_eV (negative is downhill)": [{"reaction": "1/2 Cl₂(g) → Cl(surface)", "mean_from_the_starting_surface": {"r²SCAN+rVV10": -1.74, "RPBE": -1.12, "rev-vdW-DF2": -1.49}, "methods_on_its_sign": "they agree", "mean_from_8_to_12_in_the_cell": {"r²SCAN+rVV10": -1.23, "RPBE": -0.99, "rev-vdW-DF2": -1.1}}, {"reaction": "Cl(g) → Cl(surface)", "mean_from_the_starting_surface": {"r²SCAN+rVV10": -3.05, "RPBE": -2.41, "rev-vdW-DF2": -2.9}, "methods_on_its_sign": "they agree"}, {"reaction": "HCl(g) → Cl(surface) + 1/2 H₂(g)", "mean_from_the_starting_surface": {"r²SCAN+rVV10": -0.78, "RPBE": -0.21, "rev-vdW-DF2": -0.63}, "methods_on_its_sign": "they agree"}], "taking_off_an_atom": {"about": "The energy to take one atom of the surface into the gas, alone or with ligands from within 5 Å. PET-MAD-S ranked up to 12 unlike atoms that have enough within that reach, mostly with only their own and the nearest others, and DFT relaxed what the easiest of those left behind. That had no further search, so each value is an upper bound on its reaction's energy in this cell. A lone atom was taken from a modified site. Bonds and moves are net changes, since a like atom can drop into the hole. Only these products were tried.", "from_this_surface": [{"leaves_as": "Cu(g)", "its_unpaired_electrons_in_r²SCAN+rVV10": 1, "energy_eV": {"r²SCAN+rVV10": 4.06, "RPBE": 3.01, "rev-vdW-DF2": 3.54}, "methods_on_the_sign": "they agree", "bonds_cut": {"Cu–Cu": 5, "Cu–Cl": 4}, "net_bonds_gained_by_the_rest": {"Cu–Cl": 1}, "atoms_tried": 4, "largest_move_of_the_rest_Å": 0.48, "doubts": ["Some of these results are doubtful; see the notes after them."], "notes_on_the_results": {"doubts": ["It's magnetic in r²SCAN+rVV10 (0.7 μB over all atoms) but hardly or not at all in rev-vdW-DF2, so that may be r²SCAN's known excess of magnetism."]}}, {"leaves_as": "CuCl(g)", "its_unpaired_electrons_in_r²SCAN+rVV10": 0, "energy_eV": {"r²SCAN+rVV10": 3.18, "RPBE": 1.48, "rev-vdW-DF2": 2.64}, "methods_on_the_sign": "they agree", "bonds_cut": {"Cu–Cu": 3, "Cu–Cl": 3}, "net_bonds_gained_by_the_rest": {"Cu–Cu": 1, "Cu–Cl": -1}, "its_ligands": "It had 1 of its 1 ligand already.", "atoms_tried": 4, "largest_move_of_the_rest_Å": 1.78}, {"leaves_as": "CuCl₂(g)", "its_unpaired_electrons_in_r²SCAN+rVV10": 1, "energy_eV": {"r²SCAN+rVV10": 2.62, "RPBE": 0.82, "rev-vdW-DF2": 2.11}, "methods_on_the_sign": "they agree", "bonds_cut": {"Cu–Cl": 4, "Cu–Cu": 3}, "net_bonds_gained_by_the_rest": {"Cu–Cl": -1}, "its_ligands": "It had 2 of its 2 ligands already.", "atoms_tried": 4, "largest_move_of_the_rest_Å": 2.58}], "from_the_starting_surface": [{"leaves_as": "Cu(g)", "its_unpaired_electrons_in_r²SCAN+rVV10": 1, "energy_eV": {"r²SCAN+rVV10": 4.51, "RPBE": 3.31, "rev-vdW-DF2": 3.91}, "methods_on_the_sign": "they agree", "bonds_cut": {"Cu–Cu": 7}, "atoms_tried": 3, "largest_move_of_the_rest_Å": 0.06}]}, "the_modified_layer": {"about": "All in r²SCAN+rVV10, as means over each group. For the surface's own atoms, two numbers are the values before and after the modification. Bonds are judged by distance. A back bond joins two of the starting surface's atoms, other than H and terminal groups, and counts as broken once it's 25% longer or another atom has gone into it. ICOHP (more negative for a stronger covalent bond, and not a bond energy) and the bond order ICOBI come from our DFT code's own, still provisional projection, and compare only between bonds of the same elements. Bader's charges are left out where their basins are in doubt. Löwdin's depend on the projection, and show only trends.", "added_atoms": [{"atoms": "4 Cl, bonded to 4 Cu", "height_over_those_Å": 1.02, "Bader_charge_e": -0.53, "Löwdin_charge_e": -0.44, "Cl–Cu": {"length_Å": 2.415, "range_Å": [2.34, 2.5], "ICOHP_eV": -1.07, "ICOBI": 0.15}}, {"atoms": "3 Cl, bonded to 3 Cu, with at least one of those over 0.6 Å above it", "height_over_those_Å": 0.22, "Bader_charge_e": -0.58, "Löwdin_charge_e": -0.5, "Cl–Cu": {"length_Å": 2.331, "range_Å": [2.2, 2.38], "ICOHP_eV": -1.49, "ICOBI": 0.2}}, {"atoms": "2 Cl, bonded to 3 Cu", "height_over_those_Å": 1.45, "Bader_charge_e": -0.55, "Löwdin_charge_e": -0.45, "Cl–Cu": {"length_Å": 2.286, "range_Å": [2.23, 2.39], "ICOHP_eV": -1.63, "ICOBI": 0.24}}, {"atoms": "2 Cl, bonded to 2 Cu", "height_over_those_Å": 1.89, "Bader_charge_e": -0.53, "Löwdin_charge_e": -0.48, "Cl–Cu": {"length_Å": 2.271, "ICOHP_eV": -1.58, "ICOBI": 0.2}}, {"atoms": "1 Cl, bonded to 2 Cu, with at least one of those over 0.6 Å above it", "height_over_those_Å": -1.04, "Bader_charge_e": -0.52, "Löwdin_charge_e": -0.44, "Cl–Cu": {"length_Å": 2.162, "ICOHP_eV": -2.33, "ICOBI": 0.35}}], "lowest_and_highest_added_atom_over_the_starting_top_Å": [-0.58, 5.66], "mean_distance_to_the_nearest_like_added_atom_Å": {"Cl": 3.54}, "the_surface's_atoms": [{"atoms": "8 Cu, bonded to 1 Cl of the added atoms", "rise_Å": -0.04, "Bader_charge_e": [0.0, 0.19], "change_of_Löwdin_charge_e": 0.14, "back_bonds_an_atom": {"before": 11.5, "kept": 8.5, "broken": 3.0}, "kept_back_bonds": {"to": "Cu", "length_Å": [2.519, 2.514], "ICOHP_eV": [-0.83, -0.84], "ICOBI": [0.105, 0.114]}}, {"atoms": "4 Cu, bonded to 2 Cl of the added atoms", "rise_Å": 0.08, "Bader_charge_e": [0.0, 0.28], "change_of_Löwdin_charge_e": 0.26, "back_bonds_an_atom": {"before": 7.0, "kept": 6.5, "broken": 0.5, "new": {"Cu": 1.5}}, "kept_back_bonds": {"to": "Cu", "length_Å": [2.471, 2.529], "ICOHP_eV": [-0.92, -0.81], "ICOBI": [0.14, 0.125]}}, {"atoms": "3 lifted Cu, bonded to 3 Cl of the added atoms", "rise_Å": 4.98, "Bader_charge_e": [-0.01, 0.64], "change_of_Löwdin_charge_e": 0.49, "size_of_the_Hirshfeld_moment_μB": [0, 0.11], "back_bonds_an_atom": {"before": 9.7, "kept": 2.0, "broken": 7.7, "new": {"Cu": 0.7}}, "kept_back_bonds": {"to": "Cu", "length_Å": [2.458, 2.643], "ICOHP_eV": [-0.94, -0.5], "ICOBI": [0.14, 0.095]}}, {"atoms": "3 lifted Cu, bonded to 4 Cl of the added atoms", "rise_Å": 2.38, "Bader_charge_e": [0.0, 0.61], "change_of_Löwdin_charge_e": 0.49, "back_bonds_an_atom": {"before": 7.0, "kept": 1.3, "broken": 5.7, "new": {"Cu": 2.7}}, "kept_back_bonds": {"to": "Cu", "length_Å": [2.488, 2.678], "ICOHP_eV": [-0.98, -0.48], "ICOBI": [0.151, 0.079]}}], "broken_back_bonds_in_the_cell": 34, "the_cell's_net_and_summed_absolute_moments_μB": {"after": [0.55, 0.5]}}, "levels_eV": {"work_function_before_and_after": {"r²SCAN+rVV10": [4.54, 5.65], "RPBE": [4.3, 5.42], "rev-vdW-DF2": [4.73, 5.76]}, "its_change": {"r²SCAN+rVV10": 1.1, "RPBE": 1.12, "rev-vdW-DF2": 1.03}}, "other_structures": {"others_that_r²SCAN+rVV10_relaxed_to_within_0.01_to_0.2_eV_a_cell": 4, "some_with_other_sites_or_bonds (which needn't be the next lowest)": [{"r²SCAN+rVV10_energy_above_this_one_eV_a_cell": 0.08, "added_atoms": "3 Cl bonded to 3 Cu; 3 Cl bonded to 4 Cu, with at least one of those over 0.6 Å above it; 2 Cl bonded to 2 Cu; 2 Cl bonded to 3 Cu, with at least one of those over 0.6 Å above it; 2 Cl bonded to 5 Cu, with at least one of those over 0.6 Å above it. Broken bonds of the surface's own: 35. New ones: 2."}, {"r²SCAN+rVV10_energy_above_this_one_eV_a_cell": 0.08, "added_atoms": "3 Cl bonded to 3 Cu; 2 Cl bonded to 2 Cu; 2 Cl bonded to 3 Cu, with at least one of those over 0.6 Å above it; 2 Cl bonded to 4 Cu, with at least one of those over 0.6 Å above it; 2 Cl bonded to 5 Cu, with at least one of those over 0.6 Å above it; 1 Cl bonded to 4 Cu. Broken bonds of the surface's own: 35. New ones: 2."}]}, "structure": {"about": "Relaxed in r²SCAN+rVV10, in Cartesian Å, and without its 32 deepest atoms.", "cell": [[10.07, 0.0, 0.0], [0.0, 7.121, 0.0], [0.0, 0.0, 28.0]], "added": ["Cl 9.02 5.37 16.38", "Cl 9.02 1.75 16.38", "Cl 6.91 7.12 14.18", "Cl 1.10 7.12 13.85", "Cl 1.30 3.56 13.81", "Cl 6.18 3.56 13.77", "Cl 3.71 1.77 11.89", "Cl 3.71 5.35 11.89", "Cl 8.86 1.80 11.86", "Cl 8.86 5.32 11.85", "Cl 6.29 0.00 10.15", "Cl 6.28 3.56 10.14"], "others": ["Cu 9.70 3.56 15.24", "Cu 7.52 2.22 14.80", "Cu 7.52 4.90 14.80", "Cu 9.13 7.12 14.77", "Cu 1.26 5.36 12.27", "Cu 1.26 1.76 12.27", "Cu 2.50 3.56 10.82", "Cu 2.49 0.00 10.81", "Cu 0.02 7.12 10.80", "Cu 0.03 3.56 10.80", "Cu 1.27 5.34 9.55", "Cu 1.27 1.78 9.55", "Cu 3.83 5.34 9.53", "Cu 3.83 1.78 9.53", "Cu 8.78 1.78 9.51", "Cu 8.78 5.34 9.51", "Cu 2.52 3.56 8.30", "Cu 2.52 7.12 8.30", "Cu 0.00 0.00 8.29", "Cu 0.00 3.56 8.29", "Cu 5.03 0.00 8.26", "Cu 7.56 0.00 8.26", "Cu 7.56 3.56 8.26", "Cu 5.03 3.56 8.26", "Cu 3.78 1.78 7.05", "Cu 3.78 5.34 7.05", "Cu 8.81 1.78 7.04", "Cu 8.81 5.34 7.04", "Cu 1.26 1.78 7.01", "Cu 1.26 5.34 7.01", "Cu 6.29 1.78 7.01", "Cu 6.29 5.34 7.01"]}, "run_times": ["r²SCAN+rVV10 relaxation of the starting surface in our DFT code, with other functionals' single points (64 atoms): 1,625 s on 16 vCPUs (AMD EPYC).", "r²SCAN+rVV10 relaxations of a gas in our DFT code, with other functionals' single points, 7 runs (1 to 3 atoms): 29 to 643 s each on 8 vCPUs (AMD EPYC).", "relaxations with the treatment undone, on the learned potential PET-MAD-S (1.6): 27 s on 32 vCPUs (Intel Xeon).", "r²SCAN+rVV10 relaxations of the surfaces that products leave behind, in our DFT code, with other functionals' single points, 2 runs (63 to 74 atoms): 877 to 10,364 s each on 32 vCPUs (AMD EPYC, Intel Xeon).", "basin hopping on the learned potentials PET-MAD-XS and PET-MAD-S (1.6), 3 runs (76 atoms): 921 to 1,980 s each on 16 vCPUs (AMD EPYC).", "random changes to structures, with no calculation, 4 runs: 5 to 7 s each on 4 vCPUs (AMD EPYC 9755, Intel Xeon).", "relaxations with a learned potential, and not DFT, 5 runs (76 atoms): 2 to 47 s each on one shared H100.", "r²SCAN+rVV10 relaxations of a coverage's candidates in our DFT code, with other functionals' single points, 4 runs (76 atoms): 3,519 to 7,482 s each on 32 vCPUs (AMD EPYC, AMD EPYC 9755, Intel Xeon)."]}